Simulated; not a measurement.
{"formula": "C13H21NaO4", "space_group": "P1", "property": "refractive index and optical absorption", "method": {"name": "r²SCAN+rVV10 by independent particles, moved to HSE06's gap, without excitons, local fields, phonons or spin–orbit coupling", "program": "dft", "known_error": "In our tests on 54 crystals with direct gaps over 1.2 eV, it missed the refractive index measured below the gap by 3% on average, while Abbe numbers were about a quarter too high, and absorption near the edge was often only half the measured."}, "notes": ["Local fields would lower the index and the absorption most for light polarised perpendicular to its chains.", "Coordinates of k are in the reciprocal axes of the conventional cell.", "The remaining notes are on the crystal's structure and ground state.", "The gap in r²SCAN+rVV10 is typically 20 to 30% too narrow, by our tests."], "caution": "The crystal's structure or ground state is in some doubt; see the notes after the results.", "values": {"refractive_index_at_long_wavelengths": 1.62, "electronic_permittivity": 2.62, "refractive_index_at_589_nm": 1.64, "refractive_index_at_589_nm_by_polarisation": {"at 44° from b": 1.57, "at 3° from a": 1.66, "at 41° from c": 1.7}, "birefringence_at_long_wavelengths": 0.117, "birefringence_at_589_nm": 0.135, "abbe_number": 34, "onset_of_direct_absorption_at_1_per_μm_eV": 5.23, "onset_above_band_gap_eV": 0.0, "onset_of_direct_absorption_at_10_per_μm_eV": 5.35, "direct_absorption_at_589_nm_per_μm": 0, "efficiency_of_an_ideal_solar_cell_0.5_μm_thick_by_direct_absorption_percent": 0.0}, "structure": {"cell": {"a": 5.64, "b": 5.942, "c": 23.288, "alpha": 93.11, "beta": 93.32, "gamma": 118.31}, "sites": [["Na", "1a", -0.0284, 0.0068, -0.0002], ["Na", "1a", 0.3734, 0.2493, 0.1198], ["H", "1a", 0.0047, 0.5164, 0.0071], ["H", "1a", 0.002, 0.4262, 0.07], ["H", "1a", 0.005, 0.7767, 0.8061], ["H", "1a", 0.0255, 0.0141, 0.2028], ["H", "1a", 0.1175, 0.1047, 0.2775], ["H", "1a", 0.2727, 0.8385, 0.6004], ["H", "1a", 0.246, 0.3393, 0.6079], ["H", "1a", 0.3376, 0.2903, 0.2279], ["H", "1a", 0.3385, 0.1571, 0.4503], ["H", "1a", 0.3759, 0.0572, 0.7004], ["H", "1a", 0.3193, 0.0263, 0.8817], ["H", "1a", 0.4106, 0.2033, 0.7896], ["H", "1a", 0.4664, 0.4917, 0.6712], ["H", "1a", 0.3599, 0.7692, 0.1142], ["H", "1a", 0.5114, 0.9184, 0.5156], ["H", "1a", 0.4574, 0.8697, 0.0548], ["H", "1a", 0.4477, 0.4838, 0.0076], ["H", "1a", 0.5494, 0.3215, 0.6184], ["H", "1a", 0.518, 0.7096, 0.2555], ["H", "1a", 0.5509, 0.7661, 0.4524], ["H", "1a", 0.5533, 0.3639, 0.403], ["H", "1a", 0.5813, 0.548, 0.8681], ["H", "1a", 0.6009, 0.331, 0.0225], ["H", "1a", 0.7283, 0.4153, 0.5286], ["H", "1a", 0.728, 0.0545, 0.334], ["H", "1a", 0.828, 0.9367, 0.5054], ["H", "1a", 0.7731, 0.16, 0.8472], ["H", "1a", 0.7417, 0.4801, 0.317], ["H", "1a", 0.8044, 0.2418, 0.9221], ["H", "1a", 0.7726, 0.2291, 0.242], ["H", "1a", 0.8323, 0.9694, 0.895], ["H", "1a", 0.8806, 0.2007, 0.4233], ["H", "1a", 0.9461, 0.5955, 0.4775], ["H", "1a", 0.7852, 0.9266, 0.1013], ["H", "1a", 0.8645, 0.1004, 0.6729], ["H", "1a", 0.8337, 0.4295, 0.7269], ["H", "1a", 0.8947, 0.8935, 0.7203], ["H", "1a", 0.961, 0.8427, 0.5948], ["H", "1a", 1.0418, 0.4196, 0.5234], ["H", "1a", 0.9019, 0.7475, 0.1153], ["H", "1a", 0.9538, 0.8274, 0.3962], ["H", "1a", 1.0218, 0.6624, 0.646], ["C", "1a", 0.0086, 0.0802, 0.7032], ["C", "1a", -0.0151, 0.3444, 0.2343], ["C", "1a", -0.0008, 0.4555, 0.7576], ["C", "1a", -0.018, 0.4536, 0.1763], ["C", "1a", 0.1153, 0.841, 0.6252], ["C", "1a", 0.0791, 0.8015, 0.3656], ["C", "1a", 0.1104, 0.291, 0.7518], ["C", "1a", 0.0958, 0.6519, 0.8022], ["C", "1a", 0.1138, 0.5657, 0.2812], ["C", "1a", 0.1245, 0.1783, 0.2353], ["C", "1a", 0.2322, 0.0745, 0.6695], ["C", "1a", 0.3202, 0.3285, 0.7927], ["C", "1a", 0.3087, 0.6918, 0.8421], ["C", "1a", 0.3831, 0.3212, 0.6403], ["C", "1a", 0.3574, 0.9662, 0.3716], ["C", "1a", 0.3363, 0.8018, 0.9471], ["C", "1a", 0.3922, 0.7331, 0.2864], ["C", "1a", 0.4178, 0.5246, 0.8372], ["C", "1a", 0.4212, 0.9118, 0.8893], ["C", "1a", 0.4887, 0.1773, 0.4202], ["C", "1a", 0.511, 0.9291, 0.3308], ["C", "1a", 0.6518, 0.9367, 0.4833], ["C", "1a", 0.7338, 0.1833, 0.4541], ["C", "1a", 0.7259, 0.0807, 0.8888], ["C", "1a", 0.8705, 0.4169, 0.4983], ["C", "1a", 0.9589, 0.6052, 0.321], ["O", "1a", 0.0946, 0.7285, 0.957], ["O", "1a", 0.1683, 0.4885, 0.1441], ["O", "1a", 0.4212, 0.3214, 0.0212], ["O", "1a", 0.4807, 0.9244, 0.0962], ["O", "1a", 0.508, 0.7854, 0.9816], ["O", "1a", 0.7974, 0.509, 0.1641], ["O", "1a", 0.9207, 0.3665, 0.0302], ["O", "1a", 0.942, 0.9006, 0.095]], "relaxed_in": "r²SCAN+rVV10", "starting_structure": "a measured one from the Crystallography Open Database"}, "ground_state": {"method": "r²SCAN+rVV10", "program": "dft", "energy_above_hull_meV_per_atom": 70, "magnetic_order": "none"}, "notes_on_the_results": {"notes": ["Every transition is moved up by 0.83 eV, which makes the least direct gap 5.23 eV, as in HSE06. That is also its band gap.", "The transition across r²SCAN+rVV10's least direct gap, at the zone-boundary point k = (0, 0.5, 0), is weak: its Kane energy 2|p|²/m is 0.95 eV, as a mean over polarisations. Several states lie at each end, and the Kane energy is summed over those at one end. The first transition at that point whose mean Kane energy is 1 eV or more lies 0.39 eV higher.", "Some polarisation reaches 1 per μm at 5.23 eV, and at 5.35 eV all of them do, a spread of 0.11 eV. The first polarisation lies along a and the last nearly perpendicular to the ac plane, 89° apart.", "Up to 12 eV, the mean ε₂, smoothed, has peaks of 3.1 at 5.7 eV, 0.55 at 7.1 eV and 1.2 at 7.9 eV.", "The onsets share the error of HSE06's gap. In our tests on crystals other than halides to which it gave 4 to 6 eV, HSE06 missed 14 measured band gaps by 0.4 eV on average, nearly always too narrow, and 28 edges of absorption by as much, either way.", "The remaining notes are on the crystal's structure and ground state.", "The crystal's relaxation moved far from the starting structure.", "Its volume ends 7% smaller than in the measured structure from which it began. The calculation leaves out thermal and zero-point expansion."]}, "run_times": {"this_property": ["HSE06 single point with band energies (78 atoms, 16 k-points, bands at 4 k-points): 75 s on 32 vCPUs (AMD EPYC).", "r²SCAN+rVV10 single point with independent-particle optics, 2 runs (78 atoms, 30 k-points): 61 s (1 k-point for the optics, 113 empty bands) and 14 min (175 empty bands) on 16 vCPUs (AMD EPYC).", "Together these used 4.7 vCPU-hours."]}}